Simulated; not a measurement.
{"formula": "SrCaLa2Co", "space_group": "P4/mmm", "property": "orbital make-up of the electronic states", "method": {"name": "r²SCAN, with Löwdin's projections of the states", "program": "our DFT code", "known_error": "In our tests on 61 crystals, our DFT code and VASP agreed within 0.05 eV on a centre and 1 point on a share nine times in ten, but another choice of orbitals often changes a share by 10 to 60% of itself, and typically moves a centre by 0.1 eV, or by 0.3 for an early metal's d and 0.7 for a metal's p."}, "notes": ["Our DFT code projects the states on free atoms' orbitals, made orthogonal by Löwdin's method, and our own script averages over energy, so counts and shares are approximate.", "A shell's centre is the mean energy of the middle 80% of its filled states, over all its element's atoms, and its marks are the means around their 10% and 90% points. Its count includes its share of the bonds, so a formally empty shell has one too.", "Energies are from the Fermi level, and states are counted down to −12 eV, or −17 for La 5d. A shell may have gaps between its marks, so its centre is a mean and needn't be a level. Weight in a distant band can pull a mark far out, and the centre too.", "Densities of states are of both spins, and are converged to about 5%, except beside narrow peaks and in dips. Those at the Fermi level are averaged over about 0.1 eV, so beside a steep edge they take in its tail.", "The rest of the states lies in shells that aren't named, such as most elements' outer s, or in no orbital, as between the atoms. Most metals' empty p shells aren't projected on, so their neighbours' counts and shares take in part of that weight.", "The empty d shells of Sr and Ca are projected on for the shares, and not for the counts.", "The d shells of Sr, Ca and La are wide enough to take in part of the neighbours' states, so their weight in the filled states and at the Fermi level can be too high.", "The f shell of La is empty in the free atom, so its count is mixed in from other states, and its weight in the filled states and at the Fermi level depends much on the projection.", "The remaining notes are on the crystal's structure and ground state.", "r²SCAN puts the magnetic metals Cr, Fe and Co too low in energy beside many of their compounds, so one that has been made can seem unstable, most of all where that element is among its competing phases."], "structure": {"cell": {"a": 5.383, "c": 6.254}, "sites": [["Sr", "1a", 0, 0, 0], ["Ca", "1c", 0.5, 0.5, 0], ["La", "2e", 0, 0.5, 0.5], ["Co", "1b", 0, 0, 0.5]], "relaxed_in": "r²SCAN", "starting_structure": "a calculated one from the Alexandria database"}, "values": {"filled_shells": {"La 5d": {"electrons_per_atom": 2.5, "centre_eV": -1.33, "lower_mark_eV": -2.4, "upper_mark_eV": -0.2}, "La 4f": {"electrons_per_atom": 0.2, "centre_eV": -1.16, "lower_mark_eV": -1.9, "upper_mark_eV": -0.2}, "Co 3d": {"electrons_per_atom": 8.0, "centre_eV": -1.58, "lower_mark_eV": -2.1, "upper_mark_eV": -0.9}}, "states_at_the_fermi_level_per_eV_per_atom": 0.94, "mean_states_per_eV_per_atom_in_ranges_from_the_fermi_level": {"−1.5 to 0 eV": 1.17, "−0.3 to 0 eV": 0.89, "0 to 0.3 eV": 1.1, "0 to 1.5 eV": 1.4}, "shares_at_the_fermi_level_percent": {"La 5d": 44, "Ca 3d": 14, "Sr 4d": 13, "Co 3d": 7, "La 4f": 4, "the rest": 17}, "states_at_the_fermi_level_per_eV_per_atom_of_its_element": {"Sr 4d": 0.63, "Ca 3d": 0.64, "La 5d": 1.04, "La 4f": 0.097, "Co 3d": 0.35}}, "ground_state": {"method": "r²SCAN", "program": "our DFT code", "energy_above_hull_meV_per_atom": 124, "magnetic_order": "none"}, "notes_on_the_results": {"notes": ["Within 1.5 eV of the Fermi level the density of states, per eV and atom and averaged over about 0.1 eV, is highest (1.98) at +1.20 eV. Within 1.5 eV of the Fermi level it is lowest (0.74) at −0.55 eV."]}, "run_times": {"this_property": ["Our DFT code, r²SCAN single point with density of states, 2 runs (5 atoms, 294 k-points, 1,584-point k-mesh for the density of states): 43 to 59 s each on 4 vCPUs (Intel Xeon).", "Of these, the runs added for the analysis of the shells (methods run: r²SCAN) used 3.9 vCPU-minutes.", "Of these, the runs added for the analysis of the Fermi level (methods run: r²SCAN) used 2.9 vCPU-minutes.", "A calculation may also rest on runs that weren't added for it."]}}